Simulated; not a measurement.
{"formula": "Ti2Pd9Au", "space_group": "P4/mmm", "property": "Bader charges", "method": {"name": "r²SCAN, with Bader's analysis of the density", "program": "our DFT code", "known_error": "In our tests on over 100 crystals, our DFT code's and VASP's mean charges of an element differed by 0.01 e in the median, and by about 0.3 e at most, in perchlorates, where our DFT code's match a calculation with all the electrons."}, "notes": ["Sites are numbered by element in the order of the structure's list, and are given only where an element's atoms differ by 0.05 e or more.", "A Bader charge is not an oxidation state: in a salt it's usually smaller, and in an alloy it also counts how the atoms share the space.", "Our own script averages the atoms' charges, and gives any maximum of the density on a bond between two like atoms of a non-metal or metalloid to those atoms.", "Electrons between the atoms, as in an electride, count as an atom's unless the density has a maximum there.", "The values leave out spin–orbit coupling."], "values": {"mean_charges_e": {"Ti": 1.6, "Pd": -0.33, "Au": -0.23}, "charges_of_unlike_sites_e": {"Pd1": 0.0, "Pd2": -0.49, "Pd3": -0.45, "Pd4": -0.27}, "mean_basin_volumes_Å3": {"Ti": 9.5, "Pd": 16.0, "Au": 17.8}}, "structure": {"cell": {"a": 3.916, "c": 11.779}, "sites": [["Ti", "2g", 0, 0, 0.3302], ["Pd", "1c", 0.5, 0.5, 0], ["Pd", "2e", 0, 0.5, 0.5], ["Pd", "2h", 0.5, 0.5, 0.3385], ["Pd", "4i", 0, 0.5, 0.1771], ["Au", "1a", 0, 0, 0]], "relaxed_in": "r²SCAN", "starting_structure": "a calculated one from the Alexandria database"}, "ground_state": {"method": "r²SCAN", "program": "our DFT code", "energy_above_hull_meV_per_atom": 0, "magnetic_order": "none"}, "run_times": {"this_property": ["Our DFT code, r²SCAN single point with Bader charges (12 atoms, 486 k-points): 37 s on 4 vCPUs (AMD EPYC)."]}}